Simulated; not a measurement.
{"material": "amorphous Si₈₃Zr₁₇ oxide", "nominal_atomic_percent": {"O": 66.67, "Si": 27.67, "Zr": 5.67}, "how_its_cells_were_made": "The learned potential PET-MAD-S 1.6 cooled 6 melts of about 101 atoms (starting temperature 4100 to 4500 K) at 89 to 99 K/ps, with its pressure corrected to DFT's, to 45% of their starting temperature, and then to 300 K in a few ps. VASP, in r²SCAN+rVV10 without spin, then relaxed each glass's atoms and volume at 0 K. Springs kept the hot anions from pairing. So fast a quench leaves more disorder than a real glass has, and the composition may really crystallise or unmix.", "cell": "Number 2 of 6. One cell's values scatter about the glass's.", "atoms_in_the_cell": {"O": 68, "Si": 28, "Zr": 6}, "structure": {"method": "A learned potential's quench, last relaxed in r²SCAN+rVV10 by our DFT code.", "cubic_cell_side_angstrom": 11.282, "positions_angstrom": {"O": [[4.21, 2.24, 8.03], [10.55, 6.76, 1.2], [1.05, 4.78, 1.62], [8.52, 1.44, 9.11], [9.93, 1.81, 2.53], [0.97, 9.61, 8.53], [2.89, 0.02, 7.82], [0.38, 6.51, 3.53], [0.13, 3.38, 6.95], [3.28, 4.62, 8.13], [8.8, 2.86, 0.36], [6.33, 7.99, 5.09], [2.98, 6.08, 3.58], [0.81, 0.51, 1.8], [4.92, 4.19, 10.08], [8.38, 3.71, 6.8], [3.79, 3.47, 5.65], [5.3, 5.02, 3.46], [0.23, 0.65, 7.6], [7.7, 10.7, 10.67], [8.77, 6.11, 8.56], [5.74, 4.12, 6.93], [1.89, 9.99, 3.5], [6.63, 8.38, 0.96], [1.67, 7.24, 0.48], [5.11, 2.03, 3.7], [0.01, 0.42, 4.26], [9.4, 9.22, 0.82], [7.38, 8.99, 8.16], [4.99, 8.72, 7.22], [0.22, 5.27, 10.57], [8.53, 0.24, 4.19], [3.6, 0.7, 10.16], [6.24, 3.74, 1.12], [9.91, 4.63, 2.57], [10.15, 4.76, 5.13], [4.02, 9.49, 4.96], [2.38, 3.89, 10.64], [9.68, 2.24, 5.21], [8.52, 0.21, 6.87], [8.5, 6.79, 6.12], [10.95, 6.06, 7.17], [9.85, 10.1, 9.56], [3.38, 6.34, 10.08], [0.25, 2.65, 0.38], [5.81, 1.73, 10.86], [5.2, 10.57, 0.48], [4.01, 8.3, 0.63], [5.56, 0.09, 8.45], [8.33, 7.37, 3.49], [11.02, 7.82, 10.03], [3.88, 5.75, 1.22], [7.74, 3.77, 4.16], [8.01, 5.78, 0.95], [8.66, 9.25, 5.32], [2.51, 1.27, 3.65], [10.0, 3.31, 9.19], [6.09, 6.58, 8.37], [1.95, 7.85, 5.14], [1.46, 5.23, 5.53], [5.44, 8.71, 9.85], [6.39, 10.52, 5.63], [1.58, 10.22, 6.02], [7.3, 3.65, 9.81], [3.9, 1.34, 1.42], [10.06, 8.37, 7.66], [3.29, 3.58, 2.61], [10.03, 0.48, 0.23]], "Si": [[1.4, 10.81, 7.5], [9.23, 10.42, 11.07], [3.71, 2.03, 2.86], [8.94, 3.73, 5.27], [11.11, 5.62, 2.31], [0.96, 4.08, 0.13], [4.15, 3.62, 7.2], [8.02, 10.71, 5.53], [1.7, 6.41, 4.47], [6.0, 3.33, 10.89], [5.41, 9.19, 5.73], [1.33, 0.22, 3.3], [0.08, 4.8, 6.25], [9.58, 6.86, 7.39], [3.43, 4.76, 9.74], [5.98, 8.2, 8.41], [5.39, 9.0, 0.16], [4.08, 0.74, 8.61], [3.25, 6.94, 0.3], [3.86, 5.09, 2.68], [2.4, 9.37, 4.92], [9.87, 1.13, 4.01], [0.25, 6.8, 11.14], [4.63, 0.73, 0.13], [8.77, 2.76, 10.04], [10.88, 1.42, 1.21], [10.84, 8.98, 8.94], [7.95, 7.83, 4.98]], "Zr": [[7.46, 10.93, 8.7], [10.08, 2.01, 7.56], [8.12, 4.08, 1.85], [7.22, 4.99, 8.17], [8.36, 7.63, 1.52], [5.6, 3.61, 4.74]]}}, "density": {"method": "The volume that VASP's r²SCAN+rVV10 gave after the learned potential's quench.", "known_error": "It was 4% from the measured density (root mean square) in 45 oxide glasses and dense films.", "g_per_cm3": 2.8}, "thermal_conductivity": {"method": "Calculated by the harmonic theory of Allen and Feldman, in r²SCAN+rVV10 without spin, by our plane-wave PAW DFT code. That relaxed the cell's atoms again at its volume, to 0.003 eV/Å, and found its force constants by perturbation theory, at 500 eV and Γ. They were interpolated to 4×4×4 wavevectors, with the long-ranged forces of the Born charges. A mode's diffusivity sums its couplings to the others by the heat flux, and we gave that sum's delta function a Gaussian's standard deviation of 1.4 meV, which is four spacings of the lower half of the modes. The modes have Bose–Einstein statistics, and the structure is frozen at every temperature. Anharmonicity, the long free paths of sound waves, any electrons' heat and a film's interfaces are left out.", "known_error": "It usually reads low, and it failed its check on films. For about 55 bulk oxide glasses at room temperature, it gave a median 0.8 of the measured value, and 0.65 to 1.1 for eight in ten. About a quarter of those were measured as diffusivities, which we multiplied by our own heat capacities. For 19 oxide and nitride films the median was 0.8 too, but that range was 0.5 to 1.6, and it predicted the changes between one laboratory's films no better than assuming none. In–Zn and In–Ga–Zn oxides read 0.45 to 0.75, and no oxide of Hf or Zr could be checked. Other temperatures are nearly unchecked, and the cold values can be much lower still, as Si₃N₄'s was at 100 K.", "at_300_k_w_per_m_k": 0.86, "along_x_y_and_z_at_300_k_w_per_m_k": [0.795, 0.985, 0.801], "by_temperature_w_per_m_k": {"100 K": 0.454, "150 K": 0.616, "200 K": 0.724, "250 K": 0.802, "300 K": 0.86, "400 K": 0.942, "500 K": 0.993, "600 K": 1.03}}, "dielectric_response": {"method": "Perturbation theory in r²SCAN+rVV10 by our DFT code, on a shifted 2×2×2 mesh, with the ions' part from the harmonic modes at Γ. One soft mode can dominate that part in a cell.", "known_error": "These weren't themselves checked against measurements. In 356 oxide cells both constants were a median 2% above those of a method in VASP, whose static constant erred by about 25% against measured oxides. That one was 1.6 to 1.8 times too high for five of nine films with much La or Zr, and only 0.4 to 0.6 of the four highest measured constants, those of Nb₂O₅, SrTa₂O₆, LaLuO₃ and a bismuth borate.", "electronic_dielectric_constant": 2.53, "static_dielectric_constant": 5.53, "mean_born_charges_e": {"O": -1.76, "Si": 3.35, "Zr": 4.35}}, "run_times": ["r²SCAN+rVV10 relaxation, perturbation theory with a field and Allen–Feldman sums in our DFT code (102 atoms): 448 s on 16 vCPUs (AMD EPYC)."]}